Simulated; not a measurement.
{"formula": "Ag3Bi3MnSe8", "space_group": "R-3m", "property": "relaxed structure and formation energy", "method": {"name": "r²SCAN+rVV10", "program": "dft"}, "notes": ["A learned potential took the relaxation's first steps, and DFT finished it. No distortion of lower symmetry was looked for, except any that an order of spins or orbitals brings, so the crystal may be unstable against one.", "The hull is built from a list of measured and predicted phases of these elements, in the same method. Most of those were relaxed by a learned potential and then loosely by DFT, which in a few left the potential's cell as it was.", "In our tests the cohesive energies of 22 transition metals missed by 0.4 eV per atom on average, and a compound carries its elements' errors in proportion.", "Without spin–orbit coupling, which lowers free atoms of Tl, Pb, Bi and Po, the cohesive energy is too high.", "The states at the Fermi level are averaged over about 0.1 eV.", "A label such as Se1 counts that element's sites, in the structure's order.", "Our list of phases has no other structure of this formula, so none was compared.", "Without a U, r²SCAN+rVV10 can turn an insulating sulfide or selenide with moments into a metal, as r²SCAN did GaV₄S₈ in our tests, though most such metals had no gap in HSE06 either.", "r²SCAN+rVV10 can give a metal moments that are too large, or that the real one lacks, and can choose the wrong order."], "values": {"formation_energy_eV_per_atom": -0.356, "energy_above_hull_meV_per_atom": 45, "cohesive_energy_eV_per_atom": 3.17, "band_gap_eV": 0.0, "states_at_fermi_level_per_eV_per_atom": 0.35, "unenhanced_sommerfeld_coefficient_mJ_per_K2_per_mol_of_atoms": 0.82, "density_g_per_cm3": 7.29, "volume_Å3_per_atom": 24.85, "magnetic_order": "ferromagnetic", "kind_of_order_is_decided_in_this_method": true, "net_moment_μB_per_formula_unit": 3.32, "formation_energy_with_spin_orbit_eV_per_atom": -0.309, "band_gap_with_spin_orbit_eV": 0.0, "states_at_fermi_level_with_spin_orbit_per_eV_per_atom": 0.36, "dimensions_of_bonding": 3, "is_polar": false, "nearest_neighbours_Å": {"Mn–Se": 2.61, "Ag–Se": 2.8, "Bi–Se": 2.91}, "neighbours": {"Ag": "6 Se at 2.80 Å [AgSe₆ octahedron, angles 81 to 99°]", "Bi": "6 Se (2 at 2.91 and 4 at 2.93 Å) [BiSe₆ octahedron, angles 80 to 100°]", "Mn": "6 Se at 2.61 Å [MnSe₆ octahedron]", "Se1": "3 Ag at 2.80 Å and 3 Bi at 2.91 Å", "Se2": "1 Mn at 2.61 Å, 2 Ag at 2.80 Å and 2 Bi at 2.93 Å"}, "lowest_mixture_of_other_formulas": [{"formula": "AgBiSe2", "space_group": "R-3m", "share_of_atoms": 0.8, "formation_energy_eV_per_atom": -0.33, "structure_is_from": "the Materials Project"}, {"formula": "MnSe2", "space_group": "P-3m1", "share_of_atoms": 0.2, "formation_energy_eV_per_atom": -0.685, "structure_is_by_analogy": true}], "energy_above_that_mixture_meV_per_atom": 45}, "structure": {"cell": {"a": 8.136, "c": 19.504}, "sites": [["Ag", "9d", 0.5, 0, 0.5], ["Bi", "9e", 0.5, 0, 0], ["Mn", "3a", 0, 0, 0], ["Se", "6c", 0, 0, 0.2449], ["Se", "18h", 0.1486, 0.8514, 0.0799]], "relaxed_in": "r²SCAN+rVV10", "before_relaxation": {"source": "a calculated one from the Alexandria database", "space_group": "R-3m", "cell": {"a": 8.214, "c": 19.995}, "sites": [["Ag", "9d", 0.5, 0, 0.5], ["Bi", "9e", 0.5, 0, 0], ["Mn", "3a", 0, 0, 0], ["Se", "6c", 0, 0, 0.245], ["Se", "18h", 0.1437, 0.8563, 0.0765]]}}, "notes_on_the_results": {"notes": ["The values with spin–orbit coupling rest on a further run, with no atom moved and the spins started along c. All the others leave it out. In our tests on four compounds of Pb, formation energies lay 0.12 eV per atom below measured enthalpies on average without the coupling, and 0.03 below with it. The coupling's change in the states at the Fermi level is only rough, above all near a band's edge, since its tetrahedra aren't corrected for the bands' curvature.", "Through its 6 Se, Ag shares edges with 4 Ag, 4 Bi and 2 Mn, and corners with 6 Bi. Through its 6 Se, Bi shares edges with 4 Ag, 4 Bi and 2 Mn, and corners with 6 Ag. Through its 6 Se, Mn shares edges with 6 Ag and 6 Bi.", "The formation energy is relative to fcc Ag, rhombohedral Bi, antiferromagnetic δ-Mn (lower in r²SCAN+rVV10 than its usual form) and trigonal Se.", "The MnSe₂ in the mixture lies 50 meV per atom below a measured form, which is in space group Pa-3 (COD 1010097).", "Its Fermi level lies about 0.5 eV below a gap of about 0.4 eV, with 2 holes between them for every 15 atoms."], "on_the_method": {"known_error": "On compounds with a large volume per atom in our tests, it missed measured formation enthalpies by 0.06 eV per atom and volumes by 1.7% on average. Its competing phases and elements may have used any of our builds. Put on one zero, their energies agreed within 0.13 meV per atom in nine of ten, but about one magnetic run in fifty ended in another state."}}, "run_times": {"relaxation_and_ground_state": ["The learned potential PET-OMat, first guess at the structure, which DFT may not use (15 atoms): 7 s on 4 vCPUs (Intel Xeon).", "r²SCAN+rVV10 single point, 2 runs (15 atoms, spin-polarised): 19 s (3×3×3 k-mesh) and 23 s (4×4×4 k-mesh, light settings) on 4 vCPUs (AMD EPYC).", "r²SCAN+rVV10 single point, 12 runs (spin-polarised): from 11 s (15 atoms, 128 k-points, light settings) to 3.2 min (60 atoms, 64 k-points) on 16 vCPUs, summing to 10 min.", "r²SCAN+rVV10 relaxation, 2 runs (spin-polarised, 6 steps): 33 s (15 atoms, 5×5×5 k-mesh) and 1.9 min (30 atoms, 64 k-points) on 16 vCPUs (AMD EPYC).", "r²SCAN+rVV10 single point with band energies, 2 runs (15 atoms, 6×6×6 k-mesh, spin-polarised): 32 s (bands at 31 k-points) and 36 s (bands at 65 k-points) on 16 vCPUs (AMD EPYC).", "r²SCAN+rVV10 single point with density of states (15 atoms, 4×4×4 k-mesh, 8×8×8 k-mesh for the density of states, spin-polarised): 25 s on 16 vCPUs (AMD EPYC).", "r²SCAN+rVV10+SOC single point with density of states (15 atoms, 4×4×4 k-mesh, 8×8×8 k-mesh for the density of states): 66 s on 16 vCPUs (AMD EPYC).", "Together these used 4.1 vCPU-hours."]}}